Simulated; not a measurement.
{"formula": "Ti2Pd9Ag", "space_group": "P4/mmm", "property": "electric field gradients and quadrupole couplings", "method": {"name": "r²SCAN", "program": "our DFT code", "known_error": "In our tests on 74 crystals, 83 quadrupole couplings of various elements lay typically 10% from the measured ones, and within 25% four times in five, though small ones can be far off."}, "notes": ["The gradients are for atoms at rest. Vzz is the tensor's principal value of largest size. A coupling is the size of eQVzz/h, for the isotope's tabulated quadrupole moment Q (Stone, IAEA, INDC(NDS)-0833, 2021). A site's number counts its element's sites in the structure's order."], "caution": "Some of these results are doubtful; see the notes after them.", "structure": {"cell": {"a": 3.918, "c": 11.743}, "sites": [["Ti", "2g", 0, 0, 0.3294], ["Pd", "1c", 0.5, 0.5, 0], ["Pd", "2e", 0, 0.5, 0.5], ["Pd", "2h", 0.5, 0.5, 0.3382], ["Pd", "4i", 0, 0.5, 0.1763], ["Ag", "1a", 0, 0, 0]], "relaxed_in": "r²SCAN", "starting_structure": "a calculated one from the Alexandria database"}, "values": {"sites": {"Ti": {"Vzz_1e21_V_per_m2": -0.1, "asymmetry": 0.0, "Vzz_axis": "along c", "isotope": "49Ti", "quadrupole_coupling_size_MHz": 0.595, "highest_NQR_line_MHz": 0.128}, "Pd1": {"Vzz_1e21_V_per_m2": 0.8, "asymmetry": 0.0, "isotope": "105Pd", "quadrupole_coupling_size_MHz": 12.7, "highest_NQR_line_MHz": 3.81}, "Pd2": {"Vzz_1e21_V_per_m2": -7.63, "asymmetry": 0.37, "isotope": "105Pd", "quadrupole_coupling_size_MHz": 122, "highest_NQR_line_MHz": 35.6}, "Pd3": {"Vzz_1e21_V_per_m2": -7.52, "asymmetry": 0.0, "isotope": "105Pd", "quadrupole_coupling_size_MHz": 120, "highest_NQR_line_MHz": 36.0}, "Pd4": {"Vzz_1e21_V_per_m2": -5.56, "asymmetry": 0.57, "isotope": "105Pd", "quadrupole_coupling_size_MHz": 88.7, "highest_NQR_line_MHz": 25.2}, "Ag": {"Vzz_1e21_V_per_m2": 2.48, "asymmetry": 0.0}}}, "ground_state": {"method": "r²SCAN", "program": "our DFT code", "energy_above_hull_meV_per_atom": 3, "magnetic_order": "none"}, "notes_on_the_results": {"notes": ["The gradient at Pd1, Pd2, Pd3 and Pd4 is what is left of large parts that cancel. In our repeats of gradients over 0.3 × 10²¹ V/m² that passed our other checks, our DFT code's and VASP's sizes differed by over a quarter at 3 of 36 sites of Pd and 12 of 55 of Pt.", "At Pd1, Pd2, Pd3, Pd4 and Ag, a coarser mesh of k-points may change the gradient by up to a quarter, or by 0.04 × 10²¹ V/m² where it is small."]}, "run_times": {"this_property": ["Our DFT code, r²SCAN single point with electric field gradients (12 atoms, 1,024 k-points): 16 s on 16 vCPUs (AMD EPYC).", "Our DFT code, r²SCAN single point with electric field gradients (12 atoms, 486 k-points): 31 s on 4 vCPUs (AMD EPYC).", "Together these used 6.3 vCPU-minutes."]}}